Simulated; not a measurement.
{"formula": "Sr2Zn3O5", "space_group": "Immm", "property": "large polarons", "method": {"name": "r²SCAN, by Fröhlich's model and Feynman's solution of it, from the band masses, the Born charges and the vibrations at Γ", "program": "dft", "known_error": "In our tests on six simple semiconductors and halides, the electrons' coupling lay within 20% of the value that follows from measurements in five (listed by Devreese, arXiv:cond-mat/0004497) and was half of it in CuCl (whose measured phonon we took from memory), and holes, edges of d or f bands and compounds of Pb, Bi or Po weren't tested."}, "notes": ["The remaining notes are on the crystal's structure and ground state.", "The gap of an oxide of Zn, Cd, In or tetravalent Sn in r²SCAN is often half the real one."], "structure": {"cell": {"a": 3.361, "b": 4.2, "c": 18.297}, "sites": [["Sr", "4i", 0, 0, 0.3932], ["Zn", "2a", 0, 0, 0], ["Zn", "4i", 0, 0, 0.2146], ["O", "2d", 0.5, 0, 0.5], ["O", "4i", 0, 0, 0.1061], ["O", "4j", 0.5, 0, 0.2777]], "relaxed_in": "r²SCAN", "starting_structure": "a calculated one from the Open Quantum Materials Database"}, "values": {"electron_frohlich_coupling": null, "electron_polaron_binding_meV": null, "electron_polaron_mass_m_e": null, "hole_frohlich_coupling": null, "hole_polaron_binding_meV": null, "hole_polaron_mass_m_e": null, "mean_longitudinal_polar_phonon_meV": null}, "ground_state": {"method": "r²SCAN", "program": "dft", "energy_above_hull_meV_per_atom": 82, "magnetic_order": "none"}, "notes_on_the_results": {"notes": ["A vibration at Γ is too near zero to tell whether the crystal would distort. It lies at 29i cm⁻¹, and its kinetic energy is 97% O. The model can't be solved with that vibration. ε∞, which doesn't depend on the vibrations, is 4.29."]}, "run_times": {"this_property": ["r²SCAN DFPT Γ-point phonons, permittivity and Born charges with their ground state (10 atoms, 128 k-points, further k-points of its own for the field's response): 56 s on 16 vCPUs (AMD EPYC).", "r²SCAN DFPT Γ-point phonons with their ground state (10 atoms, 480 k-points): 51 s on 16 vCPUs (AMD EPYC).", "r²SCAN single point with band energies, 2 runs (10 atoms, 240 k-points): 12 s (bands at 56 k-points) and 16 s (bands at 91 k-points) on 4 vCPUs (AMD EPYC).", "Together these used 30 vCPU-minutes."]}}